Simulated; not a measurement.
{"formula": "Sr2PdSi2", "space_group": "C2/m", "property": "orbital make-up of the electronic states", "method": {"name": "r²SCAN, with Löwdin's projections of the states", "program": "our DFT code", "known_error": "In our tests on 61 crystals, our DFT code and VASP agreed within 0.05 eV on a centre and 1 point on a share nine times in ten, but another choice of orbitals often changes a share by 10 to 60% of itself, and typically moves a centre by 0.1 eV, or by 0.3 for an early metal's d and 0.7 for a metal's p."}, "notes": ["Our DFT code projects the states on free atoms' orbitals, made orthogonal by Löwdin's method, and our own script averages over energy, so counts and shares are approximate.", "A shell's centre is the mean energy of the middle 80% of its filled states, over all its element's atoms, and its marks are the means around their 10% and 90% points. Its count includes its share of the bonds, so a formally empty shell has one too.", "Energies are from the Fermi level, and states are counted down to −12 eV, or −17 for Si 3p. A shell may have gaps between its marks, so its centre is a mean and needn't be a level. Weight in a distant band can pull a mark far out, and the centre too.", "Densities of states are of both spins, and are converged to about 5%, except beside narrow peaks and in dips. Those at the Fermi level are averaged over about 0.1 eV, so beside a steep edge they take in its tail.", "The rest of the states lies in shells that aren't named, such as most elements' outer s, or in no orbital, as between the atoms. Most metals' empty p shells aren't projected on, so their neighbours' counts and shares take in part of that weight.", "The empty d shell of Sr is projected on for the shares, and not for the counts.", "The d shell of Sr is wide enough to take in part of the neighbours' states, so its weight at the Fermi level can be too high."], "structure": {"cell": {"a": 11.488, "b": 4.397, "c": 10.986, "beta": 115.34}, "sites": [["Sr", "4i", 0.1055, 0, 0.3981], ["Sr", "4i", 0.2845, 0, 0.8484], ["Pd", "4i", 0.4428, 0, 0.1816], ["Si", "4i", 0.0378, 0, 0.9177], ["Si", "4i", 0.4059, 0, 0.3927]], "relaxed_in": "r²SCAN", "starting_structure": "a calculated one from the Alexandria database"}, "values": {"filled_shells": {"Pd 4d": {"electrons_per_atom": 9.5, "centre_eV": -3.22, "lower_mark_eV": -4.2, "upper_mark_eV": -2.0}, "Si 3p": {"electrons_per_atom": 3.5, "centre_eV": -2.18, "lower_mark_eV": -4.9, "upper_mark_eV": -0.4}}, "states_at_the_fermi_level_per_eV_per_atom": 0.54, "mean_states_per_eV_per_atom_in_ranges_from_the_fermi_level": {"−1.5 to 0 eV": 0.58, "−0.3 to 0 eV": 0.47, "0 to 0.3 eV": 0.53, "0 to 1.5 eV": 0.44}, "shares_at_the_fermi_level_percent": {"Si 3p": 50, "Sr 4d": 30, "Pd 4d": 10, "the rest": 10}, "states_at_the_fermi_level_per_eV_per_atom_of_its_element": {"Sr 4d": 0.4, "Pd 4d": 0.26, "Si 3p": 0.68}}, "ground_state": {"method": "r²SCAN", "program": "our DFT code", "energy_above_hull_meV_per_atom": 66, "magnetic_order": "none"}, "notes_on_the_results": {"notes": ["Within 1.5 eV of the Fermi level the density of states, per eV and atom and averaged over about 0.1 eV, is highest (0.80) at −1.15 eV. It stays above half of that from −1.93 to +0.47 eV, which reaches beyond those 1.5 eV. Within 1.5 eV of the Fermi level it is lowest (0.19) at +0.80 eV."]}, "run_times": {"this_property": ["Our DFT code, r²SCAN single point with density of states, 2 runs (10 atoms, 9×9×9 k-mesh, 17×17×17 k-mesh for the density of states): 1.8 to 2.1 min each on 16 vCPUs (AMD EPYC).", "Of these, the runs added for the analysis of the shells (methods run: r²SCAN) used 29 vCPU-minutes.", "Of these, the runs added for the analysis of the Fermi level (methods run: r²SCAN) used 33 vCPU-minutes.", "A calculation may also rest on runs that weren't added for it."]}}